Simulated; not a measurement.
{"formula": "K2TlYCl6", "space_group": "P2_1/c", "property": "Bader charges", "method": {"name": "r²SCAN+rVV10, with Bader's analysis of the density", "program": "our DFT code", "known_error": "In our tests on over 100 crystals, our DFT code's and VASP's mean charges of an element differed by 0.01 e in the median, and by about 0.3 e at most, in perchlorates, where our DFT code's match a calculation with all the electrons."}, "notes": ["A Bader charge is not an oxidation state: in a salt it's usually smaller, and in an alloy it also counts how the atoms share the space.", "Our own script averages the atoms' charges, and gives any maximum of the density on a bond between two like atoms of a non-metal or metalloid to those atoms.", "The values leave out spin–orbit coupling.", "The remaining notes are on the crystal's structure and ground state.", "The gap of a halide in r²SCAN+rVV10 is typically 25 to 35% too narrow, by our tests.", "With spin–orbit coupling a gap in r²SCAN+rVV10 is usually too narrow, so it needn't be nearer the real one than the gap without."], "structure": {"cell": {"a": 7.26, "b": 8.028, "c": 12.27, "beta": 122.02}, "sites": [["K", "4e", 0.2032, 0.0881, 0.7416], ["Tl", "2a", 0, 0, 0], ["Y", "2d", 0.5, 0, 0.5], ["Cl", "4e", 0.148, 0.1653, 0.4455], ["Cl", "4e", 0.2664, 0.723, 0.4166], ["Cl", "4e", 0.4182, 0.0682, 0.2686]], "relaxed_in": "r²SCAN+rVV10", "starting_structure": "a calculated one from the Alexandria database"}, "values": {"mean_charges_e": {"K": 0.87, "Tl": 0.75, "Y": 2.18, "Cl": -0.78}, "mean_basin_volumes_Å3": {"K": 21.7, "Tl": 32.0, "Y": 13.8, "Cl": 35.4}}, "ground_state": {"method": "r²SCAN+rVV10", "program": "our DFT code", "energy_above_hull_meV_per_atom": 34, "magnetic_order": "none"}, "run_times": {"this_property": ["Our DFT code, r²SCAN+rVV10 single point with Bader charges (20 atoms, 72 k-points): 23 s on 16 vCPUs (Intel Xeon)."]}}